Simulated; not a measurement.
{"formula": "Mg3P2", "space_group": "Ia-3", "property": "refractive index and optical absorption", "method": {"name": "r²SCAN by independent particles, moved to HSE06's gap, without excitons, local fields, phonons or spin–orbit coupling", "program": "dft", "known_error": "In our tests on 54 crystals with direct gaps over 1.2 eV, it missed the refractive index measured below the gap by 3% on average, while Abbe numbers were about a quarter too high, and absorption near the edge was often only half the measured."}, "notes": ["The onsets share the error of HSE06's gap. In our tests on 150 semiconductors to which it gave 1 to 4 eV, HSE06 missed the measured gap by 0.3 eV on average, and was up to about 1 eV too narrow in ionic ones.", "The remaining notes are on the crystal's structure and ground state.", "The gap in r²SCAN is typically 20 to 30% too narrow, by our tests."], "caution": "Some of these results are doubtful; see the notes after them.", "values": {"refractive_index_at_long_wavelengths": 2.55, "electronic_permittivity": 6.52, "refractive_index_at_589_nm": 2.76, "abbe_number": null, "onset_of_direct_absorption_at_1_per_μm_eV": 3.16, "onset_above_band_gap_eV": 0.92, "onset_of_direct_absorption_at_10_per_μm_eV": 3.63, "direct_absorption_at_589_nm_per_μm": 0, "efficiency_of_an_ideal_solar_cell_0.5_μm_thick_by_direct_absorption_percent": 3.7}, "structure": {"cell": {"a": 12.011}, "sites": [["Mg", "48e", 0.1038, 0.1362, 0.6299], ["P", "8a", 0, 0, 0], ["P", "24d", 0.2737, 0, 0.25]], "relaxed_in": "r²SCAN", "starting_structure": "a measured one from the Crystallography Open Database"}, "ground_state": {"method": "r²SCAN", "program": "dft", "energy_above_hull_meV_per_atom": 0, "magnetic_order": "none"}, "notes_on_the_results": {"notes": ["Every transition is moved up by 0.27 eV, which makes the least direct gap 2.24 eV, as in HSE06. That is also its band gap.", "The transition across r²SCAN's least direct gap, at Γ, is forbidden or nearly so: its Kane energy 2|p|²/m is under 0.01 eV. The first transition at that point whose mean Kane energy is 1 eV or more lies 0.94 eV higher.", "Direct absorption that is under 1 per μm, but can still matter in a thick piece, begins at the least direct gap of 2.24 eV.", "Up to 9 eV, the mean ε₂, smoothed, has peaks of 18 at 4.8 eV and 13 at 6.0 eV.", "The index rises by 0.1815 from 656 to 486 nm, for an Abbe number of 9.7, which doesn't count, since the crystal absorbs at or near those wavelengths.", "Sunlight (AM1.5G) offers 9.9 mA/cm² above the band gap of 2.24 eV, of which a film 500 nm thick on a mirror, with no reflection at its front, absorbs 2.1. With only the radiative loss of a perfect absorber with that gap, a film's efficiency would be 3.7%."]}, "run_times": {"this_property": ["HSE06 single point (40 atoms, 3×3×3 k-mesh): 25 s on 32 vCPUs (AMD EPYC).", "r²SCAN single point with independent-particle optics (40 atoms, 3×3×3 k-mesh, 162 empty bands): 2.5 min on 16 vCPUs (AMD EPYC).", "r²SCAN single point with independent-particle optics (40 atoms, 3×3×3 k-mesh, 1 k-point for the optics, 65 empty bands): 30 s on 4 vCPUs (AMD EPYC).", "Together these used 55 vCPU-minutes."]}}